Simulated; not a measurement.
{"formula": "Ni3Pt2Au", "space_group": "P4/mmm", "property": "orbital make-up of the electronic states", "method": {"name": "r²SCAN, with Löwdin's projections of the states", "program": "our DFT code", "known_error": "In our tests on 61 crystals, our DFT code and VASP agreed within 0.05 eV on a centre and 1 point on a share nine times in ten, but another choice of orbitals often changes a share by 10 to 60% of itself, and typically moves a centre by 0.1 eV, or by 0.3 for an early metal's d and 0.7 for a metal's p."}, "notes": ["Our DFT code projects the states on free atoms' orbitals, made orthogonal by Löwdin's method, and our own script averages over energy, so counts and shares are approximate.", "A shell's centre is the mean energy of the middle 80% of its filled states, over all its element's atoms, and its marks are the means around their 10% and 90% points. Its count includes its share of the bonds, so a formally empty shell has one too.", "Energies are from the Fermi level, and states are counted down to −12 eV. A shell may have gaps between its marks, so its centre is a mean and needn't be a level. Weight in a distant band can pull a mark far out, and the centre too.", "Densities of states are of both spins, and are converged to about 5%, except beside narrow peaks and in dips. Those at the Fermi level are averaged over about 0.1 eV, so beside a steep edge they take in its tail.", "The rest of the states lies in shells that aren't named, such as most elements' outer s, or in no orbital, as between the atoms. Most metals' empty p shells aren't projected on, so their neighbours' counts and shares take in part of that weight.", "These states are calculated without spin–orbit coupling, which would split Au 5d and Pt 5d.", "The remaining notes are on the crystal's structure and ground state.", "r²SCAN can give a metal moments that are too large, or that the real one lacks, and can choose the wrong order."], "structure": {"cell": {"a": 2.735, "c": 10.766}, "sites": [["Ni", "1a", 0, 0, 0], ["Ni", "2g", 0, 0, 0.3255], ["Pt", "2h", 0.5, 0.5, 0.164], ["Au", "1d", 0.5, 0.5, 0.5]], "relaxed_in": "r²SCAN", "starting_structure": "a calculated one from the Alexandria database"}, "values": {"filled_shells": {"Ni 3d": {"electrons_per_atom": 8.8, "centre_eV": -1.86, "lower_mark_eV": -4.2, "upper_mark_eV": -0.5}, "Pt 5d": {"electrons_per_atom": 9.0, "centre_eV": -3.73, "lower_mark_eV": -6.0, "upper_mark_eV": -1.0}, "Au 5d": {"electrons_per_atom": 9.7, "centre_eV": -4.91, "lower_mark_eV": -6.7, "upper_mark_eV": -2.3}}, "states_at_the_fermi_level_per_eV_per_atom": 1.06, "mean_states_per_eV_per_atom_in_ranges_from_the_fermi_level": {"−1.5 to 0 eV": 1.74, "−0.3 to 0 eV": 1.16, "0 to 0.3 eV": 0.92, "0 to 1.5 eV": 0.56}, "shares_at_the_fermi_level_percent": {"Ni 3d": 69, "Pt 5d": 19, "Au 5d": 3, "the rest": 10}, "states_at_the_fermi_level_per_eV_per_atom_of_its_element": {"Ni 3d": 1.46, "Pt 5d": 0.6, "Au 5d": 0.16}}, "ground_state": {"method": "r²SCAN", "program": "our DFT code", "energy_above_hull_meV_per_atom": 52, "magnetic_order": "ferromagnetic"}, "notes_on_the_results": {"notes": ["Within 1.5 eV of the Fermi level the density of states, per eV and atom and averaged over about 0.1 eV, is highest (2.36) at −1.15 eV. It stays above half of that from −2.93 to −0.23 eV, which reaches beyond those 1.5 eV. Within 1.5 eV of the Fermi level it is lowest (0.25) at the upper end of that range."]}, "run_times": {"this_property": ["Our DFT code, r²SCAN single point with density of states (6 atoms, 676 k-points, 3,456-point k-mesh for the density of states, spin-polarised): 30 s on 16 vCPUs (AMD EPYC)."]}}